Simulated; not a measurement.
{"formula": "C5H10N10O2", "space_group": "P-1", "property": "spin–orbit splittings at the band edges", "method": {"name": "r²SCAN with spin–orbit coupling", "program": "dft", "known_error": "In our tests on 11 semiconductors with no atom heavier than tellurium, r²SCAN's split-off energies were typically 5% under the measured ones (in Carrier and Wei, arXiv:cond-mat/0403409), while its gaps are usually too narrow, and its spin splittings have had only one test against measurement (Sakano et al., arXiv:1205.3005)."}, "notes": ["The bands, and so the gap, were made self-consistent with spin–orbit coupling, with no atom moved.", "The crystal has an inversion, which with time reversal keeps every level twofold, so no band's spins are split.", "Coordinates of k are in the reciprocal axes of the conventional cell.", "The remaining notes are on the crystal's structure and ground state.", "In a crystal of molecules, the gap in r²SCAN+rVV10 was typically 35 to 45% narrower than by G₀W₀ in our tests."], "values": {"r²SCAN_gap_without_the_coupling_eV": 3.56, "r²SCAN_gap_with_the_coupling_eV": 3.56, "valence_top_at": "zone-boundary point k = (0.5, −0.5, 0.5)", "conduction_bottom_at": "zone-boundary point k = (0.5, −0.5, 0)", "valence_spin_splitting_meV": 0, "valence_spin_splitting_coefficient_α_eV_Å": 0, "conduction_spin_splitting_meV": 0, "conduction_spin_splitting_coefficient_α_eV_Å": 0}, "structure": {"cell": {"a": 7.091, "b": 7.836, "c": 10.076, "alpha": 103.68, "beta": 93.58, "gamma": 98.11}, "sites": [["C", "2i", 0.0188, 0.3579, 0.2263], ["C", "2i", 0.0882, 0.8123, 0.3948], ["C", "2i", 0.2289, 0.3392, 0.2351], ["C", "2i", 0.3097, 0.8155, 0.8136], ["C", "2i", 0.4248, 0.9912, 0.8093], ["H", "2i", 0.0158, 0.548, 0.6836], ["H", "2i", 0.0192, 0.5984, 0.8654], ["H", "2i", 0.058, 0.9172, 0.853], ["H", "2i", 0.0847, 0.8441, 0.6875], ["H", "2i", 0.2595, 0.25, 0.1411], ["H", "2i", 0.3161, 0.4694, 0.2482], ["H", "2i", 0.3292, 0.7892, 0.9145], ["H", "2i", 0.3511, 0.7082, 0.7366], ["H", "2i", 0.3996, 0.02, 0.7092], ["H", "2i", 0.424, 0.0174, 0.1727], ["O", "2i", 0.062, 0.882, 0.0788], ["O", "2i", 0.2224, 0.7093, 0.1647], ["N", "2i", 0.0245, 0.8693, 0.2908], ["N", "2i", 0.1077, 0.8159, 0.1754], ["N", "2i", 0.1025, 0.8159, 0.7821], ["N", "2i", 0.131, 0.7731, 0.496], ["N", "2i", 0.2828, 0.2552, 0.3457], ["N", "2i", 0.3063, 0.3477, 0.4635], ["N", "2i", 0.3338, 0.4159, 0.5771], ["N", "2i", 0.3363, 0.4128, 0.8861], ["N", "2i", 0.3591, 0.2753, 0.8947], ["N", "2i", 0.3767, 0.1333, 0.9206]], "relaxed_in": "r²SCAN+rVV10", "starting_structure": "a measured one from the Crystallography Open Database"}, "ground_state": {"method": "r²SCAN+rVV10", "program": "dft", "energy_above_hull_meV_per_atom": 462, "magnetic_order": "none"}, "notes_on_the_results": {"notes": ["Without the coupling, neither edge is a threefold level that lies clear of the other bands, so no split-off energy is given."]}, "run_times": {"this_property": ["r²SCAN single point, 2 runs (54 atoms): 6 s (18 k-points) and 13 s (80 k-points) on 16 vCPUs (AMD EPYC).", "r²SCAN single point with band energies, 3 runs (54 atoms, 18 k-points): from 7 s (bands at 15 k-points) to 57 s (bands at 108 k-points) on 16 vCPUs, summing to 74 s.", "r²SCAN+SOC single point with band energies (54 atoms, 18 k-points, with a search for the band edges over many further k-points): 13 s on 16 vCPUs (AMD EPYC).", "Together these used 28 vCPU-minutes."]}}